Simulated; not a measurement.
{"formula": "Na3LiHf2Te6", "space_group": "C2/m", "property": "orbital make-up of the electronic states", "method": {"name": "r²SCAN+rVV10, with Löwdin's projections of the states", "program": "our DFT code", "known_error": "In our tests on 61 crystals, our DFT code and VASP agreed within 0.05 eV on a centre and 1 point on a share nine times in ten, but another choice of orbitals often changes a share by 10 to 60% of itself, and typically moves a centre by 0.1 eV, or by 0.3 for an early metal's d and 0.7 for a metal's p."}, "notes": ["Our DFT code projects the states on free atoms' orbitals, made orthogonal by Löwdin's method, and our own script averages over energy, so counts and shares are approximate.", "A shell's centre is the mean energy of the middle 80% of its filled states, over all its element's atoms, and its marks are the means around their 10% and 90% points. Its count includes its share of the bonds, so a formally empty shell has one too.", "Energies are from the valence-band top, and states are counted down to −17 eV. A shell may have gaps between its marks, so its centre is a mean and needn't be a level. Weight in a distant band can pull a mark far out, and the centre too.", "The shares of the highest filled and the lowest empty state are means over any states that are degenerate with them. Those within 0.3 eV can differ, since a flatter band nearby can outweigh that state.", "The rest of the states lies in shells that aren't named, such as most elements' outer s, or in no orbital, as between the atoms. Most metals' empty p shells aren't projected on, so their neighbours' counts and shares take in part of that weight.", "These states are calculated without spin–orbit coupling, which would split Hf 5d and Te 5p.", "The remaining notes are on the crystal's structure and ground state.", "Without spin–orbit coupling, a narrow gap in r²SCAN+rVV10 of a compound of Sb, Te, Hg or Tl can be too wide as well as too narrow.", "With spin–orbit coupling a gap in r²SCAN+rVV10 is usually too narrow, so it needn't be nearer the real one than the gap without."], "values": {"filled_shells": {"Hf 5d": {"electrons_per_atom": 2.7, "centre_eV": null, "lower_mark_eV": null, "upper_mark_eV": -1.4}, "Te 5s": {"electrons_per_atom": 1.8, "centre_eV": -10.7, "lower_mark_eV": -11.3, "upper_mark_eV": -9.3}, "Te 5p": {"electrons_per_atom": 4.8, "centre_eV": -2.25, "lower_mark_eV": -3.9, "upper_mark_eV": -0.8}}, "shares_within_0.3_eV_of_the_valence_band_top_percent": {"Te 5p": 94, "Hf 5d": 4, "the rest": 2}, "shares_within_0.3_eV_of_the_conduction_band_bottom_percent": {"Hf 5d": 75, "Te 5p": 13, "Te 5s": 1, "the rest": 12}, "shares_of_the_highest_filled_state_percent": {"Te 5p": 98, "Hf 5d": 1, "the rest": 1}, "shares_of_the_lowest_empty_state_percent": {"Hf 5d": 73, "Te 5p": 11, "Te 5s": 2, "the rest": 14}}, "structure": {"cell": {"a": 7.3, "b": 12.656, "c": 7.745, "beta": 108.32}, "sites": [["Na", "2a", 0, 0, 0], ["Na", "4g", 0, 0.3387, 0], ["Li", "2d", 0, 0.5, 0.5], ["Hf", "4h", 0, 0.168, 0.5], ["Te", "4i", 0.228, 0, 0.721], ["Te", "8j", 0.2478, 0.327, 0.7232]], "relaxed_in": "r²SCAN+rVV10", "starting_structure": "a calculated one from the Alexandria database"}, "ground_state": {"method": "r²SCAN+rVV10", "program": "our DFT code", "energy_above_hull_meV_per_atom": 2, "magnetic_order": "none"}, "notes_on_the_results": {"notes": ["Part of Hf 5d lies far down, among the s bands, which pull its lower mark down to −8.5 eV, and can pull its centre too, which comes out at −3.00 eV, so neither is given as a value."]}, "run_times": {"this_property": ["Our DFT code, r²SCAN+rVV10 single point with density of states (12 atoms, 4×4×4 k-mesh, 648-point k-mesh for the density of states): 49 s on 16 vCPUs (Intel Xeon)."]}}